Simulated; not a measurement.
{"formula": "Li2ScIO6", "space_group": "R3", "property": "point defect", "of": {"defect": "Mg on Sc's site"}, "method": {"name": "r²SCAN supercell at one k-point, searched from several starting structures in PBEsol, relaxed in VASP, given its energies by single points in our DFT code, corrected for its size, and set against HSE06's band edges", "program": "VASP 6.6.1 for the supercells' structures, with our DFT code for their energies, our DFT code for the band edges and the permittivity, and pydefect 0.10.1 for the correction", "known_error": "Twenty-four acceptors' levels were 0.26 eV from measured ones on average, and mostly too deep, and localised holes were up to 0.8 eV too deep; formation energies were 0.5 eV off for Schottky and Frenkel pairs, nearly all in halides, and a like calculation of neutral oxygen vacancies was 0.8 eV off. All those tests but the oxygen vacancies' had VASP's energies for the supercells, and not our DFT code's. The cells weren't relaxed again in our DFT code, which would usually change the energies only slightly. A capture's relaxation and emission peak are more sensitive to that."}, "notes": ["Charges from +3 to −1 were calculated, in a supercell of 80 atoms whose images lie 10.2 Å apart. There, at one mean-value k-point, away from Γ, VASP relaxed 14 defect structures with PBEsol, and then, with r²SCAN, the best at each charge that the defect held. A relaxation stops, often at its first step in the second functional, once it is predicted to gain under 4 meV more in the first or 8 meV in the second, and that gain is counted. One that runs out of steps may have up to 50 meV left. The size correction (after Kumagai and Oba) uses a static permittivity of 13.2 to 19.9 by axis.", "The remaining notes are on the crystal's structure and ground state.", "The gap in r²SCAN is typically 20 to 30% too narrow, by our tests."], "caution": "Some of these results are doubtful; see the notes after them.", "values": {"host_band_gap_eV": 4.67, "stable_charges": [0, -1], "further_charges_may_be_stable": true, "transition_levels": [{"charges": "0/-1", "above_valence_band_eV": 1.34, "below_conduction_band_eV": 3.32, "kind": "hole localised at the defect"}], "formation_energy_with_fermi_level_at_valence_band_top_eV": {"+1": null, "0": 1.29, "-1": 2.63}, "formation_energy_with_fermi_level_in_mid_gap_eV": 0.3, "growth_for_these_energies": {"chemical_potentials_from_elements_at_0_K_eV": {"Mg": -6.01, "Sc": -9.38}, "in_equilibrium_with": ["I₂ gas at 1000 K and 1 bar", "solid Sc₂O₃ from the Materials Project", "solid Li₅IO₆ (structure by analogy)", "solid LiMg₂IO₆ from Alexandria"]}, "unpaired_electrons": {"0": 1, "-1": 0}, "capture_of_a_carrier": {"charge_before": 0, "captures": "electron", "zero_phonon_line_eV": 3.32, "relaxation_energy_eV": 1.33, "mean_phonon_energy_meV": 65, "huang_rhys_factor": 20.5, "classical_barrier_to_nonradiative_capture_eV": 0.75, "emission_peak_if_radiative_eV": 2.0, "emission_width_at_300_K_eV": 0.75}}, "structure": {"cell": {"a": 5.124, "c": 13.735}, "sites": [["Li", "3a", 0, 0, 0], ["Li", "3a", 0, 0, 0.4889], ["Sc", "3a", 0, 0, 0.2123], ["I", "3a", 0, 0, 0.706], ["O", "9b", 0.0116, 0.3794, 0.4465], ["O", "9b", 0.0502, 0.6836, 0.2892]], "relaxed_in": "r²SCAN", "starting_structure": "a calculated one from the Alexandria database"}, "ground_state": {"method": "r²SCAN", "program": "our DFT code", "energy_above_hull_meV_per_atom": 0, "magnetic_order": "none"}, "notes_on_the_results": {"notes": ["Aligned by the mean electrostatic potential, HSE06's valence-band top lies 0.84 eV below r²SCAN's, and its conduction-band bottom 0.44 eV above r²SCAN's, whose gap is 3.39 eV with the supercell's settings. These values leave out spin–orbit coupling, which hardly changes the ground state's gap. Unless it is said below, a deep level stays put while those edges move, so its depth changes by that edge's shift.", "The formation energies and levels are from single points in our DFT code with r²SCAN, at the same k-point, on the structures that VASP relaxed: the perfect cell's and the defect's at charges of +2, +1, 0 and −1, and also as the trapped hole distorts it. The elements' energies are our DFT code's too, as the chemical potentials are. The structures, the spins, the orbitals that decide which states count and the relaxation that follows a capture are VASP's. So are r²SCAN's own gap and band edges above, and the energy by which the perfect crystal traps a carrier, which therefore compares only roughly with the energies here.", "At the level (0/−1) the hole is localised on a single O (one with 1 I, 2 Li and 1 Mg neighbours). Its energy is taken from the orbital that it empties, in the distorted cell with that orbital filled, since r²SCAN would spread it out, and moves with the valence-band top from r²SCAN to HSE06. It isn't known whether the defect can turn positive, since no starting structure put a second hole into the first one's distortion.", "At a charge of −1, it has 6 O at 2.05 to 2.16 Å, where Sc had 6 O at 2.06 to 2.15 Å. At a charge of 0 the defect has the localised hole. 77% of its orbital is on one O, with 8% on another O nearby. The first O's bond to I, of 1.85 Å, lengthens by 0.12 Å, its 2 bonds to Li, of 1.96 to 2.28 Å, lengthen by between 0.07 and 0.39 Å, and its bond to Mg, of 2.05 Å, lengthens by 0.11 Å.", "At a charge of +1 it or the atoms near it can rearrange, but the best such structure that was found didn't come out stable: it has 6 O at 2.01 to 2.20 Å, where Sc had 6 O at 2.06 to 2.15 Å, and one O atom has moved 0.8 Å off its site, and two O have formed a bond of 1.56 Å.", "By these energies the crystal can't form from I₂ and O₂ at 1000 K and 1 bar (−1.06 eV for I and −1.10 eV for O), so the growth that needs the least of those gases is taken, whether or not it is the best.", "At a charge of 0 the defect can capture an electron from the conduction-band bottom, which frees 3.32 eV. The atoms then move, by 1.9 amu^½ Å in mass-weighted distance, and give 1.33 eV to phonons, so the emission peaks at 2.00 eV. Of that relaxation, 0.40 eV is the correction for the cell's size, mostly for the ions' polarisation beyond it. The motion and its forces are only those within the cell. By the forces that set off that motion, the phonons' mean energy is 65 meV, and so the Huang–Rhys factor is 21. That makes the band 0.69 eV wide at half its height in the cold, and 0.75 eV at 300 K. The two states' parabolas cross 0.75 eV up, which is the classical barrier to capture without light. Any error in HSE06's gap passes into these energies. Stiff modes rule the phonons' mean energy, so the Huang–Rhys factor is a lower bound. The electron is taken from its band's edge, though by this method it first traps itself in this crystal, by 0.88 eV, which would lower the zero-phonon line by as much. In our tests in GaN, this method's emission peaks were 0.15 to 0.9 eV too low.", "By this method a hole also traps itself in the perfect crystal, by 0.80 eV, so no more than the rest of its depth binds it to the defect.", "With the Fermi level less than 2.04 eV below the conduction-band bottom its energy is below zero, so it would form until it had pushed the Fermi level back.", "Only the nearest neighbours are listed, so longer bonds may be left out. HSE06 often makes so wide a gap too narrow, by a few tenths of an eV or, in the widest, by over 2 eV, so levels may lie further from one edge or both than is given, and one just inside the true gap may be missed. The edges' error also passes into the formation energies of charged states, and of those with a shallow or localised carrier.", "With two or more holes, this defect may have a lower structure than the search found, since two O atoms can then bond, and not every pair was tried. So the values that this is likeliest to change aren't given, and the others are for the structures that were found."]}, "run_times": {"this_property": ["Our DFT code, r²SCAN single point (10 atoms, 98 k-points): 10 s on 4 vCPUs (Intel Xeon).", "Our DFT code, HSE06 single point with band energies (10 atoms, 4×4×4 k-mesh, bands at 1 k-point): 15 s on 16 vCPUs (Intel Xeon).", "Our DFT code, r²SCAN single point with band energies (10 atoms, 6×6×6 k-mesh, bands at 4 k-points): 16 s on 4 vCPUs (Intel Xeon).", "Our DFT code, r²SCAN DFPT Γ-point phonons, permittivity and Born charges with their ground state (10 atoms, 98 k-points, further k-points of its own for the field's response): 22 s on 16 vCPUs (Intel Xeon).", "pydefect, finite-size charge corrections, 22 runs: 2 to 4 s each on 4 vCPUs (AMD EPYC), summing to 48 s.", "Our DFT code, r²SCAN single point, 6 runs (80 atoms, 1 k-point): from 38 s (charged cell) to 86 s (spin-polarised, charged cell) on 4 vCPUs (Intel Xeon), summing to 5.1 min.", "Our DFT code, r²SCAN single point with band energies (10 atoms, 6×6×6 k-mesh, bands at 18 k-points): 22 s on 4 vCPUs (Intel Xeon).", "Its runs, timed or not, include those on the perfect crystal, and any on an element, but not those behind its hull of competing phases."]}}